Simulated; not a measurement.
{"material": "ZrZn on CdS(0001)", "family": "metallic compounds on III–V and II–VI semiconductors", "design": {"semiconductor": "CdS", "face": "(0001)", "contact": "ZrZn"}, "name": "ZrZn on CdS(0001)", "semiconductor": "CdS", "semiconductor_face": "(0001)", "contact": "ZrZn", "contact_structure": "relaxed from COD 1540230", "contact_space_group": "Pm-3m", "spin": "none, so any magnetic order is left out", "terminating_element": null, "segregated_element": null, "method": "Periodic cells of alternating semiconductor and contact, each with two interfaces and its own orientation of the contact, which takes the strain. The learned potential PET-MAD chose each cell's endings and arrangement. Our DFT code then relaxed all but the semiconductor's middle in r²SCAN (PAW, 480 eV). A barrier joins r²SCAN's Fermi level to the bulk's HSE06 band edges through the electrostatic potential in that middle, with spin–orbit coupling in the valence edge. It is the named face's, and the interface energy is the mean of that face's and the opposite one's. The interface energy is against the bulk semiconductor and the strained contact, whose strain energy is the learned potential's, at the chemical potentials given, which are in the middle of any range that is left free, and against the pure element for any added atoms. That with no reservoir has each cell at the potentials that favour it least, of those that the two crystals allow. A relaxation has settled once its forces are under 0.12 eV/Å and the next step promises under 0.03 eV, or once they are under 0.35 eV/Å and two steps have gained under 0.03 eV.", "check_against_measurements": {"summary": "This method failed its comparison with measurements on such contacts. Against 47 published barriers of cleanly laid contacts on III–V crystals, nearly all pure metals and two on an antimony-covered face, it was 0.30 eV off (root mean square), and 0.19 eV too low on average. The difference between two contacts on one crystal was 0.22 eV off, which is worse than the 0.17 eV of predicting none, though the difference between two semiconductors under one metal did beat that. These compounds, the ordered alloys and interface energies are unchecked. So these values are this method's, and aren't known to be a real contact's.", "properties": {}}, "notes": ["on this polar face the barrier is rough, as the potential's slope in the semiconductor's middle is followed in a straight line to the face", "every interface is clean and at 0 K; the search lets the outer 3 to 4 Å of each crystal mix, which for a reactive metal can take up most or all of the contact, as that may be only 11 Å thick", "the search is short and can miss the lowest arrangement, and the barriers have no image lowering or band bending", "the k-mesh is shifted to leave out the zone's centre, so states at a band's very edge aren't sampled; a negative barrier means that the Fermi level lies in the band, and its size is rough", "VASP supplied the band edges' small steps from the k-mesh to the true extrema, and the spin–orbit shift", "the search could add or remove outer atoms, so the element that meets the contact needn't be the one that usually ends this face", "the comparison with measurements above has no II–VI crystal; in a separate one, electron barriers on ZnS, ZnTe and CdTe were nearly 0.4 eV too low"], "caution": "Some of these results are doubtful; see the notes after them.", "electron_barrier_eV": -0.21, "hole_barrier_eV": 2.38, "hse06_band_gap_eV": 2.16, "interface_energy_J_per_m2": -0.84, "interface_energy_with_no_reservoir_J_per_m2": 0.02, "values_are": "means over the cells", "cells_without_a_result": 0, "barrier_standard_error_eV": 0.14, "barrier_standard_error_is": "from the 0.14 eV by which such a contact's cells usually scatter", "chemical_potentials_against_the_elements_eV": {"Cd": -0.81, "S": -0.81, "Zr": -0.33, "Zn": -0.33}, "cells": [{"contact_face": "(111)", "contact_strains_percent": [2.5, 2.5], "area_angstrom2": 60.2, "formula": "Cd28S34Zn17Zr22", "electron_barrier_eV": -0.21, "hole_barrier_eV": 2.38, "interface_energy_J_per_m2": -0.84, "rough_electron_barrier_at_the_opposite_face_eV": 0.11, "depth_of_the_deepest_atom_whose_bonding_differs_from_the_bulks_angstrom": 4.1, "k_mesh": [4, 4, 1], "largest_force_eV_per_angstrom": 0.104, "relaxation_settled": true, "thickest_mixed_layer_angstrom": 2.4, "contact_atoms": 39, "contact_atoms_over_3.6_angstrom_from_the_semiconductors": 18, "structure_from_the_learned_potential": {"lattice_angstrom": [[8.341, 0.0, 0.0], [-4.17, 7.223, 0.0], [0.41, 1.077, 37.761]], "species": ["Zn", "Zn", "Zn", "Zr", "Zr", "Zr", "Zn", "Zn", "Zn", "Zr", "Zr", "Zr", "S", "S", "S", "S", "Cd", "Zr", "S", "Cd", "Cd", "Cd", "S", "S", "S", "S", "Cd", "Cd", "Cd", "Cd", "S", "S", "S", "S", "Cd", "Cd", "Cd", "Cd", "S", "S", "S", "S", "Cd", "Cd", "Cd", "Cd", "S", "S", "S", "S", "Cd", "Cd", "Cd", "Cd", "S", "S", "S", "S", "Cd", "Cd", "Cd", "Cd", "S", "S", "S", "S", "Cd", "Cd", "Cd", "Cd", "Zr", "S", "S", "S", "S", "Zr", "Zr", "Zn", "S", "Zn", "Zr", "Zr", "Zr", "Zn", "Zn", "Zn", "Zr", "Zr", "Zr", "Zn", "Zn", "Zn", "Zr", "Zr", "Zr", "Zn", "Zn", "Zn", "Zr", "Zr", "Zr"], "cartesian_positions_angstrom": [[2.246, 5.844, -17.137], [2.474, 1.086, -16.979], [6.326, 3.31, -17.123], [-3.248, 5.92, -16.432], [0.864, 3.373, -16.468], [5.13, 0.885, -15.984], [3.736, 3.306, -15.7], [-0.482, 5.751, -15.548], [7.77, 1.073, -15.46], [2.724, 5.524, -14.232], [-2.071, 3.705, -14.25], [2.03, 1.299, -14.041], [4.272, -0.076, -13.74], [0.711, 3.685, -13.929], [-3.056, 6.054, -13.824], [3.795, 3.209, -13.192], [6.68, 1.174, -12.898], [1.874, 3.711, -11.644], [2.644, 6.073, -11.676], [-0.152, 6.0, -11.254], [-1.555, 3.499, -11.229], [0.957, 0.755, -11.173], [2.025, 3.628, -9.034], [-0.01, 7.225, -8.97], [-4.078, 7.24, -8.84], [6.192, 3.572, -8.782], [2.104, 6.084, -8.076], [4.077, 2.376, -8.05], [-0.028, 2.394, -8.003], [-2.026, 6.003, -8.004], [2.085, 6.019, -5.5], [4.17, 2.408, -5.5], [-2.085, 6.019, -5.5], [0.0, 2.408, -5.5], [0.0, 0.0, -4.666], [-2.085, 3.612, -4.666], [4.17, 0.0, -4.666], [2.085, 3.612, -4.666], [0.0, 0.0, -2.112], [-2.085, 3.612, -2.112], [4.17, 0.0, -2.112], [2.085, 3.612, -2.112], [2.085, 6.019, -1.277], [4.17, 2.408, -1.277], [-2.085, 6.019, -1.277], [0.0, 2.408, -1.277], [2.085, 6.019, 1.277], [4.17, 2.408, 1.277], [-2.085, 6.019, 1.277], [0.0, 2.408, 1.277], [0.0, 0.0, 2.112], [-2.085, 3.612, 2.112], [4.17, 0.0, 2.112], [2.085, 3.612, 2.112], [0.0, 0.0, 4.666], [-2.085, 3.612, 4.666], [4.17, 0.0, 4.666], [2.085, 3.612, 4.666], [2.085, 6.019, 5.5], [4.17, 2.408, 5.5], [-2.085, 6.019, 5.5], [0.0, 2.408, 5.5], [-2.292, 6.194, 8.004], [0.047, 2.398, 8.055], [2.058, 5.887, 8.093], [4.269, 2.491, 8.227], [-0.067, 7.171, 8.4], [8.132, 0.084, 9.172], [-1.793, 3.918, 8.978], [2.012, 3.532, 9.126], [4.672, 2.389, 10.905], [-0.038, 7.012, 11.071], [4.443, 5.195, 11.328], [7.182, 2.067, 11.518], [2.31, 2.513, 11.736], [-1.412, 4.573, 11.95], [2.4, 6.884, 11.921], [-3.145, 6.618, 13.176], [0.933, 4.974, 13.233], [5.743, 2.208, 13.495], [3.517, 4.05, 13.525], [0.447, 2.271, 13.56], [-0.313, 7.292, 13.73], [-1.898, 4.433, 14.794], [2.756, 7.241, 14.783], [2.611, 2.135, 15.293], [5.441, 2.1, 16.176], [1.144, 4.708, 15.774], [-2.955, 6.854, 15.818], [-0.241, 7.014, 16.67], [-0.003, 2.147, 16.555], [3.919, 4.461, 16.511], [-1.506, 4.518, 17.73], [2.647, 6.946, 17.716], [2.649, 2.13, 17.984], [5.436, 2.133, 18.952], [1.258, 4.527, 18.533], [-2.876, 6.947, 18.557], [-0.103, 6.89, 19.528], [-0.126, 2.091, 19.486], [4.067, 4.6, 19.381]]}, "structure_relaxed_in_r2scan": {"lattice_angstrom": [[8.341, 0.0, 0.0], [-4.17, 7.223, 0.0], [0.336, 1.061, 37.848]], "species": ["Zn", "Zn", "Zn", "Zr", "Zr", "Zr", "Zn", "Zn", "Zn", "Zr", "Zr", "Zr", "S", "S", "S", "S", "Cd", "Zr", "S", "Cd", "Cd", "Cd", "S", "S", "S", "S", "Cd", "Cd", "Cd", "Cd", "S", "S", "S", "S", "Cd", "Cd", "Cd", "Cd", "S", "S", "S", "S", "Cd", "Cd", "Cd", "Cd", "S", "S", "S", "S", "Cd", "Cd", "Cd", "Cd", "S", "S", "S", "S", "Cd", "Cd", "Cd", "Cd", "S", "S", "S", "S", "Cd", "Cd", "Cd", "Cd", "Zr", "S", "S", "S", "S", "Zr", "Zr", "Zn", "S", "Zn", "Zr", "Zr", "Zr", "Zn", "Zn", "Zn", "Zr", "Zr", "Zr", "Zn", "Zn", "Zn", "Zr", "Zr", "Zr", "Zn", "Zn", "Zn", "Zr", "Zr", "Zr"], "cartesian_positions_angstrom": [[2.196, 5.845, -17.223], [2.58, 1.058, -17.059], [6.397, 3.407, -17.199], [-3.3, 5.972, -16.558], [0.899, 3.354, -16.382], [5.247, 1.01, -15.965], [3.709, 3.349, -15.675], [-0.473, 5.842, -15.752], [7.85, 1.047, -15.432], [2.426, 5.531, -14.199], [-2.054, 3.784, -14.269], [2.157, 1.359, -14.067], [4.329, -0.211, -13.867], [0.635, 3.597, -13.859], [-3.208, 6.183, -14.017], [3.817, 3.293, -13.167], [6.72, 1.215, -12.847], [1.905, 3.658, -11.677], [2.438, 6.093, -11.646], [-0.455, 6.128, -11.326], [-1.672, 3.574, -11.251], [1.091, 0.573, -11.225], [2.044, 3.589, -9.047], [0.023, 7.187, -8.922], [-4.053, 7.205, -8.864], [6.223, 3.544, -8.754], [2.138, 6.034, -8.11], [4.094, 2.341, -8.066], [0.006, 2.355, -8.024], [-2.011, 5.98, -8.012], [2.085, 6.019, -5.5], [4.17, 2.408, -5.5], [-2.085, 6.019, -5.5], [0.0, 2.408, -5.5], [0.0, 0.0, -4.666], [-2.085, 3.612, -4.666], [4.17, 0.0, -4.666], [2.085, 3.612, -4.666], [0.0, 0.0, -2.112], [-2.085, 3.612, -2.112], [4.17, 0.0, -2.112], [2.085, 3.612, -2.112], [2.085, 6.019, -1.277], [4.17, 2.408, -1.277], [-2.085, 6.019, -1.277], [0.0, 2.408, -1.277], [2.085, 6.019, 1.277], [4.17, 2.408, 1.277], [-2.085, 6.019, 1.277], [0.0, 2.408, 1.277], [0.0, 0.0, 2.112], [-2.085, 3.612, 2.112], [4.17, 0.0, 2.112], [2.085, 3.612, 2.112], [0.0, 0.0, 4.666], [-2.085, 3.612, 4.666], [4.17, 0.0, 4.666], [2.085, 3.612, 4.666], [2.085, 6.019, 5.5], [4.17, 2.408, 5.5], [-2.085, 6.019, 5.5], [0.0, 2.408, 5.5], [-2.302, 6.242, 7.977], [0.035, 2.403, 8.025], [2.053, 5.852, 8.058], [4.331, 2.49, 8.206], [-0.05, 7.172, 8.413], [8.09, 0.097, 9.168], [-1.727, 3.993, 9.02], [2.051, 3.474, 9.089], [4.708, 2.401, 10.918], [0.012, 7.006, 11.045], [4.426, 5.184, 11.301], [7.181, 2.118, 11.57], [2.333, 2.579, 11.712], [-1.399, 4.592, 11.983], [2.409, 6.937, 11.919], [-3.154, 6.635, 13.114], [0.948, 5.002, 13.292], [5.733, 2.193, 13.52], [3.57, 4.068, 13.556], [0.47, 2.307, 13.594], [-0.309, 7.335, 13.707], [-1.893, 4.332, 14.814], [2.755, 7.299, 14.788], [2.634, 2.146, 15.297], [5.409, 2.057, 16.231], [1.131, 4.692, 15.831], [-2.951, 6.848, 15.735], [-0.305, 7.001, 16.65], [-0.023, 2.098, 16.563], [3.919, 4.457, 16.539], [-1.531, 4.493, 17.739], [2.653, 6.935, 17.736], [2.585, 2.169, 17.974], [5.404, 2.126, 19.024], [1.233, 4.569, 18.643], [-2.912, 6.948, 18.508], [-0.16, 6.91, 19.453], [-0.171, 2.122, 19.545], [4.035, 4.57, 19.454]]}}], "notes_on_the_results": {"notes": ["in cell 1 the two interfaces together are rich in the semiconductor's anions, as the search could choose among a face's endings and add atoms; a real contact with fewer to draw on could have another barrier", "at electron barriers under 0.18 eV the Fermi level is inside r²SCAN's own conduction band, whose electrons may hold the barrier up", "in its cell the two crystals have mixed, so the interface isn't abrupt: the barrier there is that of the mixed layer found, and not of the contact's own crystal and face, and the interface energy includes the heat of that reaction, as far as this thin cell and short search let it go", "the search could add or remove atoms at the chemical potentials given, as if from a reservoir, and the interface energy includes what that gained; had the two crystals been their only source, with pure elements left over, the same cells would give 0.02 J/m², or less if those elements reacted in turn", "the calculated gap is 0.2 to 0.4 eV narrower than the measured one"]}, "run_times": ["structure search with the learned potential PET-MAD (101 atoms): 523 s on 16 vCPUs (AMD EPYC).", "r²SCAN relaxation in our DFT code (101 atoms): 127 s on 16 vCPUs (AMD EPYC).", "r²SCAN single point in our DFT code (101 atoms): 549 s on 16 vCPUs (Intel Xeon)."]}